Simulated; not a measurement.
{"formula": "TiPdGe", "space_group": "P-62m", "property": "vacancy", "of": {"defect": "Pd vacancy", "charge": 0}, "method": {"name": "r²SCAN supercell, relaxed in a fixed cell", "program": "dft", "known_error": "In 25 pure metals the vacancy's energy was 0.3 eV from the measured one on average and up to 1.1 eV off; no alloy or metallic compound was checked, and of magnetic compounds only two oxides, whose O vacancies were 0.3 and 0.9 eV too high."}, "notes": ["It is in a supercell of 54 atoms that repeats every 9.9 Å.", "In the compound the chemical potential of Pd is at most its element's, and wherever it is lower, the vacancy costs less by as much.", "The remaining notes are on the crystal's structure and ground state.", "A real form can lie above another if it is made at high pressure or temperature. DFT can also misrank two forms, as r²SCAN puts rutile above anatase, and hcp Co above bcc."], "caution": "The crystal's structure or ground state is in some doubt; see the notes after the results.", "values": {"formation_energy_with_its_atom_put_in_its_element_eV": 1.58, "the_same_with_no_atom_moved_eV": 1.99, "element_as": "fcc Pd (space group Fm-3m, ferromagnetic in r²SCAN, unlike the real metal; the moments lower that metal by about 10 meV per Pd atom)", "change_of_net_moment_muB": 0.0}, "structure": {"cell": {"a": 6.595, "c": 3.714}, "sites": [["Ti", "3f", 0.4118, 0, 0], ["Pd", "3g", 0.7404, 0, 0.5], ["Ge", "1a", 0, 0, 0], ["Ge", "2d", "1/3", "2/3", 0.5]], "relaxed_in": "r²SCAN", "starting_structure": "a measured one from the Crystallography Open Database"}, "ground_state": {"method": "r²SCAN", "program": "dft", "energy_above_hull_meV_per_atom": 30, "magnetic_order": "none"}, "notes_on_the_results": {"notes": ["Relaxing moves the nearest atoms: 4 Ge by 0.14 to 0.54 Å inwards; 2 Ti by 0.10 to 0.21 Å inwards; 2 Pd by 0.05 Å inwards. The distances that shorten by 0.4 Å or more, to under 3.6 Å, are 1 Ge–Ti from 3.88 to 2.90 Å, 3 Pd–Pd from 3.71 to 3.09 Å and 2 Ge–Ge from 4.24 to 3.53 Å.", "A learned potential (PET-OMat) gave DFT its first guess, and found no other low minimum by pushing the atoms around this vacancy. From the undistorted crystal, DFT reached the same energy.", "The remaining notes are on the crystal's structure and ground state.", "The crystal lies 30 meV per atom above another structure of this formula, one from the Materials Project in space group Pnma."]}, "run_times": {"this_property": ["The learned potential PET-OMat, relaxations of a supercell with a vacancy (53 atoms, 1 defect position): 40 s on 16 vCPUs (AMD EPYC).", "r²SCAN relaxation in a fixed cell, 3 runs (3×3×3 k-mesh): from 62 s (53 atoms, 5 steps) to 1.8 min (53 atoms, 8 steps) on 16 vCPUs (AMD EPYC), summing to 4.3 min.", "r²SCAN single point, 7 runs: from 42 s (53 atoms, 3×3×3 k-mesh) to 2.6 min (53 atoms, 175 k-points) on 16 vCPUs (AMD EPYC), summing to 11 min.", "r²SCAN single point (9 atoms, 162 k-points): 12 s on 4 vCPUs (AMD EPYC).", "Together these used 4.2 vCPU-hours.", "Its runs, timed or not, include those on the perfect crystal, but not any shared ones behind its element's energy."]}}